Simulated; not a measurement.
{"formula": "BaAg2SnS4", "space_group": "I222", "property": "relaxed structure and ground state", "method": {"name": "vdW-DF2", "program": "VASP 6.6.1", "in_general": "The crystal is relaxed with density functional theory in VASP, a plane-wave PAW code, using vdW-DF2, a nonlocal van der Waals functional, with spin. DFT starts from a learned potential's guess (PET-MAD or PET-OMat) where that lies near the starting structure, and from the starting structure too where the guess goes far. A few collinear magnetic orders are tried wherever a moment survives, and the relaxation keeps the starting symmetry unless such an order lowers it. All this is at 0 K, for perfectly ordered crystals, without zero-point energy, spin–orbit coupling or a Hubbard U. VASP gives the energies, forces and stresses, and our own optimiser moves the atoms and the cell, with the stress corrected for the finite cutoff."}, "structure": {"cell": {"a": 7.076, "b": 7.581, "c": 8.397}, "sites": [["Ag", "4i", 0, 0, 0.3096], ["Ba", "2b", 0.5, 0, 0], ["Sn", "2d", 0, 0.5, 0], ["S", "8k", 0.2032, 0.3133, 0.1719]], "relaxed_in": "vdW-DF2", "starting_structure": "a measured one from the Crystallography Open Database", "before_relaxation": {"space_group": "I222", "cell": {"a": 6.854, "b": 7.127, "c": 8.117}, "sites": [["Ag", "4i", 0, 0, 0.2959], ["Ba", "2b", 0.5, 0, 0], ["Sn", "2d", 0, 0.5, 0], ["S", "8k", 0.2016, 0.3057, 0.1681]]}}, "values": {"volume_Å3_per_atom": 28.15, "density_g_per_cm3": 4.42, "formation_energy_eV_per_atom": -0.89, "band_gap_eV": 0.31, "least_direct_gap_eV": 1.05, "magnetic_order": "none"}, "measured": ["Measured at an unlisted temperature: a = 6.854 Å, b = 7.127 Å and c = 8.117 Å (Teske and Vetter, Zeitschrift für anorganische und allgemeine Chemie 427, 200, 1976; COD 1509717). The relaxed volume is 13.6% larger. In the measured cell, the relaxed fractional coordinates put every atom within 0.12 Å of its measured place."], "notes_on_the_results": {"notes": ["Relaxed BaAg₂SnS₄: space group I222, 8 atoms in the primitive cell, 28.15 Å³ per atom, 4.42 g/cm³", "Neighbours: Ag has 4 S (2 at 2.54 and 2 at 3.01 Å, the nearest two 173° apart) and 1 Ag at 3.20 Å [AgS₄, with angles of 89, 94, 135 and 173°]. Ba has 8 S (4 at 3.42 and 4 at 3.48 Å) [BaS₈ triangular dodecahedron]. Sn has 4 S at 2.48 Å [SnS₄ tetrahedron]. S has 1 Sn at 2.48 Å, 2 Ag at 2.54 and 3.01 Å and 2 Ba at 3.42 and 3.48 Å. The shortest Ag–Sn distance is 3.88 Å.", "DFT ends in this structure both from the starting structure and from a learned potential's guess.", "Formation energy: −0.890 eV per atom, from fcc Ag (space group Fm-3m), bcc Ba (space group Im-3m), grey Sn (space group Fd-3m) and orthorhombic S₈ (space group Fddd).", "Magnetism: no moments survive from a start with parallel spins.", "Band gap (vdW-DF2): 0.31 eV, indirect, from the zone-boundary point k = (0, 0, 1) to Γ. The least direct gap is 1.05 eV, at the zone-boundary point k = (0, 0, 1). Here k is in the reciprocal axes of the conventional cell."]}, "run_times": {"this_calculation": ["VASP, vdW-DF2 single point, 5 runs (8 atoms): from 38 s (3×3×3 k-mesh, spin-polarised, light settings) to 75 s (128 k-points) on 16 vCPUs, summing to 5.0 min.", "The learned potential PET-OMat, finite-difference Hessian to precondition DFT's relaxation, 2 runs (8 atoms): 11 to 12 s each on 4 vCPUs (Intel Xeon).", "VASP, vdW-DF2 relaxation, 2 runs (8 atoms): 2.4 min (48 k-points, 4 steps) and 4.4 min (3×3×3 k-mesh, 8 steps) on 16 vCPUs.", "VASP, vdW-DF2 single point with band energies (8 atoms, 96 k-points, bands at 103 k-points): 2.5 min on 16 vCPUs (AMD EPYC).", "Together these used 3.9 vCPU-hours."]}}